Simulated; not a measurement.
{"formula": "NaBa3BiO6", "space_group": "R-3c", "property": "infrared spectrum", "method": {"name": "r²SCAN, from the harmonic vibrations at Γ and the Born charges", "program": "dft", "known_error": "In our tests of r²SCAN on 200 measured infrared and Raman lines of 41 crystals, half of the frequencies were within 1.6% and nine in ten within 7%, soft ones worst, but no intensity was compared with a measurement."}, "notes": ["By symmetry, the optical modes are 4A1g + 10Eg, seen in Raman spectra alone; 6A2u + 11Eu, seen in infrared spectra alone; and 5A1u + 6A2g, seen in neither.", "Only a few kinds of bond are examined in naming a mode's motion, so it may also stretch others.", "The lines are at their harmonic, transverse frequencies. Stability away from Γ wasn't calculated. Intensities are areas, averaged over directions and for a mole of the formula as it's written. A relative one has the largest as 100, and is null where symmetry forbids the line. Brackets give the direction of the field that is absorbed. Only the main shares of the kinetic energy are given.", "The values leave out spin–orbit coupling.", "The remaining notes are on the crystal's structure and ground state.", "The gap in r²SCAN is typically 20 to 30% too narrow, by our tests."], "caution": "Some of these results are doubtful; see the notes after them.", "values": {"infrared_active_lines": 17, "strongest_line_cm-1": 267, "its_intensity_km_per_mol": 1123, "total_intensity_km_per_mol": 6809, "highest_polar_longitudinal_frequency_cm-1": 552, "lines": [{"frequency_cm-1": 77, "symmetry": "Eu (⊥ c)", "relative_intensity": 1, "raman_active": false, "kinetic_energy": "Ba 94%"}, {"frequency_cm-1": 77, "symmetry": "A2u (∥ c)", "relative_intensity": 2, "raman_active": false, "kinetic_energy": "Ba 75%, Bi 19%"}, {"frequency_cm-1": 84, "symmetry": "A1g", "relative_intensity": null, "raman_active": true, "kinetic_energy": "Ba 100%"}, {"frequency_cm-1": 88, "symmetry": "A2g", "relative_intensity": null, "raman_active": false, "kinetic_energy": "Ba 99%"}, {"frequency_cm-1": 90, "symmetry": "Eg", "relative_intensity": null, "raman_active": true, "kinetic_energy": "Ba 94%"}, {"frequency_cm-1": 97, "symmetry": "A1u", "relative_intensity": null, "raman_active": false, "kinetic_energy": "Ba 59%, Bi 36%"}, {"frequency_cm-1": 98, "symmetry": "Eu (⊥ c)", "relative_intensity": 4, "raman_active": false, "kinetic_energy": "Ba 53%, Bi 40%"}, {"frequency_cm-1": 110, "symmetry": "Eg", "relative_intensity": null, "raman_active": true, "kinetic_energy": "Ba 88%"}, {"frequency_cm-1": 113, "symmetry": "A2u (∥ c)", "relative_intensity": 10, "raman_active": false, "kinetic_energy": "Ba 65%, Bi 24%"}, {"frequency_cm-1": 117, "symmetry": "Eg", "relative_intensity": null, "raman_active": true, "kinetic_energy": "Ba 84%"}, {"frequency_cm-1": 127, "symmetry": "Eu (⊥ c)", "relative_intensity": 24, "raman_active": false, "kinetic_energy": "Bi 57%, Ba 21%, O 17%", "motion": "shifts BiO₆ groups"}, {"frequency_cm-1": 134, "symmetry": "A2g", "relative_intensity": null, "raman_active": false, "kinetic_energy": "Ba 96%"}, {"frequency_cm-1": 137, "symmetry": "A1u", "relative_intensity": null, "raman_active": false, "kinetic_energy": "Bi 47%, Ba 40%", "motion": "shifts BiO₆ groups"}, {"frequency_cm-1": 141, "symmetry": "A2g", "relative_intensity": null, "raman_active": false, "kinetic_energy": "O 98%", "motion": "turns BiO₆ groups"}, {"frequency_cm-1": 148, "symmetry": "Eu (⊥ c)", "relative_intensity": 62, "raman_active": false, "kinetic_energy": "Ba 56%, O 22%"}, {"frequency_cm-1": 165, "symmetry": "Eg", "relative_intensity": null, "raman_active": true, "kinetic_energy": "Na 42%, O 30%, Ba 28%"}, {"frequency_cm-1": 166, "symmetry": "Eu (⊥ c)", "relative_intensity": 0, "raman_active": false, "kinetic_energy": "Na 74%, Ba 15%"}, {"frequency_cm-1": 176, "symmetry": "A1g", "relative_intensity": null, "raman_active": true, "kinetic_energy": "O 100%", "motion": "turns BiO₆ groups"}, {"frequency_cm-1": 180, "symmetry": "Eg", "relative_intensity": null, "raman_active": true, "kinetic_energy": "O 84%", "motion": "turns BiO₆ groups"}, {"frequency_cm-1": 190, "symmetry": "Eg", "relative_intensity": null, "raman_active": true, "kinetic_energy": "O 72%, Na 25%", "motion": "turns BiO₆ groups"}, {"frequency_cm-1": 195, "symmetry": "A2u (∥ c)", "relative_intensity": 0, "raman_active": false, "kinetic_energy": "O 97%", "motion": "bends BiO₆ groups"}, {"frequency_cm-1": 238, "symmetry": "A1u", "relative_intensity": null, "raman_active": false, "kinetic_energy": "O 99%", "motion": "bends BiO₆ groups"}, {"frequency_cm-1": 242, "symmetry": "Eu (⊥ c)", "relative_intensity": 0, "raman_active": false, "kinetic_energy": "O 98%", "motion": "bends BiO₆ groups"}, {"frequency_cm-1": 252, "symmetry": "A2g", "relative_intensity": null, "raman_active": false, "kinetic_energy": "Na 98%"}, {"frequency_cm-1": 253, "symmetry": "A2u (∥ c)", "relative_intensity": 55, "raman_active": false, "kinetic_energy": "Na 77%, O 22%"}, {"frequency_cm-1": 265, "symmetry": "Eu (⊥ c)", "relative_intensity": 70, "raman_active": false, "kinetic_energy": "O 79%", "motion": "bends BiO₆ groups"}, {"frequency_cm-1": 267, "symmetry": "Eu (⊥ c)", "relative_intensity": 100, "raman_active": false, "kinetic_energy": "O 87%", "motion": "bends BiO₆ groups"}, {"frequency_cm-1": 302, "symmetry": "A2u (∥ c)", "relative_intensity": 60, "raman_active": false, "kinetic_energy": "O 63%, Bi 23%", "motion": "bends BiO₆ groups"}, {"frequency_cm-1": 315, "symmetry": "Eg", "relative_intensity": null, "raman_active": true, "kinetic_energy": "O 100%", "motion": "bends BiO₆ groups"}, {"frequency_cm-1": 316, "symmetry": "A2g", "relative_intensity": null, "raman_active": false, "kinetic_energy": "O 99%", "motion": "bends BiO₆ groups"}, {"frequency_cm-1": 324, "symmetry": "Eu (⊥ c)", "relative_intensity": 50, "raman_active": false, "kinetic_energy": "O 83%", "motion": "bends BiO₆ groups"}, {"frequency_cm-1": 334, "symmetry": "Eg", "relative_intensity": null, "raman_active": true, "kinetic_energy": "O 100%", "motion": "bends BiO₆ groups"}, {"frequency_cm-1": 355, "symmetry": "A1u", "relative_intensity": null, "raman_active": false, "kinetic_energy": "O 86%", "motion": "bends BiO₆ groups"}, {"frequency_cm-1": 361, "symmetry": "A1g", "relative_intensity": null, "raman_active": true, "kinetic_energy": "O 100%", "motion": "bends BiO₆ groups"}, {"frequency_cm-1": 442, "symmetry": "Eg", "relative_intensity": null, "raman_active": true, "kinetic_energy": "O 100%", "motion": "stretches Bi–O antisymmetrically"}, {"frequency_cm-1": 450, "symmetry": "Eu (⊥ c)", "relative_intensity": 5, "raman_active": false, "kinetic_energy": "O 95%", "motion": "stretches Bi–O antisymmetrically"}, {"frequency_cm-1": 456, "symmetry": "A2u (∥ c)", "relative_intensity": 65, "raman_active": false, "kinetic_energy": "O 95%", "motion": "stretches Bi–O antisymmetrically"}, {"frequency_cm-1": 483, "symmetry": "Eu (⊥ c)", "relative_intensity": 96, "raman_active": false, "kinetic_energy": "O 95%", "motion": "stretches Bi–O antisymmetrically"}, {"frequency_cm-1": 487, "symmetry": "A1u", "relative_intensity": null, "raman_active": false, "kinetic_energy": "O 96%", "motion": "stretches Bi–O antisymmetrically"}, {"frequency_cm-1": 489, "symmetry": "Eg", "relative_intensity": null, "raman_active": true, "kinetic_energy": "O 99%", "motion": "stretches Bi–O antisymmetrically"}, {"frequency_cm-1": 552, "symmetry": "A2g", "relative_intensity": null, "raman_active": false, "kinetic_energy": "O 99%", "motion": "stretches Bi–O symmetrically"}, {"frequency_cm-1": 555, "symmetry": "A1g", "relative_intensity": null, "raman_active": true, "kinetic_energy": "O 100%", "motion": "stretches Bi–O symmetrically"}]}, "structure": {"cell": {"a": 10.432, "c": 12.121}, "sites": [["Na", "6a", 0, 0, 0.25], ["Ba", "18e", 0.3504, 0, 0.25], ["Bi", "6b", 0, 0, 0], ["O", "36f", 0.0214, 0.1753, 0.3972]], "relaxed_in": "r²SCAN", "starting_structure": "a calculated one from the Materials Project"}, "ground_state": {"method": "r²SCAN", "program": "dft", "energy_above_hull_meV_per_atom": 0, "magnetic_order": "none"}, "notes_on_the_results": {"notes": ["The second strongest line, at 483 cm⁻¹, is 96% as strong as the strongest, so a small error could make them change places.", "The Born charges, as means over directions and each element's atoms, are 1.02 for Na, 2.72 for Ba, 4.41 for Bi and −2.26 for O. A line's dipole needn't follow from the mean Born charges, since their principal values run from −2.97 to −1.79 for O."]}, "run_times": {"this_property": ["r²SCAN DFPT Γ-point phonons, permittivity and Born charges with their ground state (22 atoms, 54 k-points, further k-points of its own for the field's response): 69 s on 16 vCPUs (AMD EPYC)."]}}